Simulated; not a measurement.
{"formula": "AgNO3", "space_group": "Pbca", "property": "relaxed structure and formation energy", "method": {"name": "r²SCAN", "program": "dft", "known_error": "On oxides and halides in our tests, it missed measured formation enthalpies by 0.07 eV per atom and volumes by 1% on average. Its competing phases and elements may have used any of our builds. Put on one zero, their energies agreed within 0.13 meV per atom in nine of ten, but about one magnetic run in fifty ended in another state."}, "notes": ["The hull is built from a list of measured and predicted phases of these elements, in the same method. Most of those were relaxed by a learned potential and then loosely by DFT, which in a few left the potential's cell as it was.", "In our tests the cohesive energies of 22 transition metals missed by 0.4 eV per atom on average, and a compound carries its elements' errors in proportion.", "A label such as O1 counts that element's sites, in the structure's order.", "The formation energy is relative to fcc Ag, N₂ molecules and O₂ molecules.", "r²SCAN puts Cu's and Ag's filled d levels too high, so such a compound's gap is typically 0.8 to 1.5 eV too narrow, and can close."], "structure": {"cell": {"a": 6.945, "b": 7.258, "c": 10.09}, "sites": [["Ag", "8c", 0.1113, 0.0253, 0.1199], ["N", "8c", 0.1251, 0.133, 0.4033], ["O", "8c", 0.0055, 0.2101, 0.3292], ["O", "8c", 0.1324, 0.1702, 0.5252], ["O", "8c", 0.2379, 0.0153, 0.356]], "relaxed_in": "r²SCAN", "before_relaxation": {"source": "a measured one from the Crystallography Open Database", "space_group": "Pbca", "cell": {"a": 6.995, "b": 7.328, "c": 10.118}, "sites": [["Ag", "8c", 0.135, 0.0098, 0.1298], ["N", "8c", 0.1251, 0.1392, 0.4074], ["O", "8c", 0.014, 0.207, 0.3243], ["O", "8c", 0.1159, 0.1836, 0.5264], ["O", "8c", 0.242, 0.0243, 0.3711]]}}, "values": {"formation_energy_eV_per_atom": -0.3, "energy_above_hull_meV_per_atom": 0, "cohesive_energy_eV_per_atom": 3.54, "band_gap_eV": 2.4, "gap_is_direct": true, "least_direct_gap_eV": 2.4, "density_g_per_cm3": 4.44, "volume_Å3_per_atom": 12.72, "magnetic_order": "none", "dimensions_of_bonding": 3, "is_polar": false, "nearest_neighbours_Å": {"N–O": 1.25, "Ag–O": 2.41}, "neighbours": {"Ag": "7 O at 2.41 to 2.88 Å and 1 Ag at 2.90 Å [1 more O at 3.09 Å]", "N": "3 O (2 at 1.25 and 1 at 1.26 Å)", "O1": "1 N at 1.25 Å and 2 Ag at 2.48 and 2.61 Å", "O2": "1 N at 1.26 Å and 2 Ag at 2.41 and 2.47 Å", "O3": "1 N at 1.25 Å and 3 Ag (1 at 2.54, 1 at 2.61 and 1 at 2.88 Å)"}, "shortest_distances_of_other_pairs_Å": {"Ag–N": 2.97}, "lowest_mixture_of_other_formulas": [{"formula": "Ag(NO3)2", "space_group": "P2_1/c", "share_of_atoms": 0.847, "formation_energy_eV_per_atom": -0.252, "structure_is_by_analogy": true}, {"formula": "Ag3O", "space_group": "P-31m", "share_of_atoms": 0.141, "formation_energy_eV_per_atom": -0.128, "structure_is_from": "the Materials Project"}, {"formula": "N2", "space_group": "Pa-3", "share_of_atoms": 0.012, "formation_energy_eV_per_atom": -0.016, "structure_is_from": "the Materials Project"}], "energy_above_that_mixture_meV_per_atom": -68}, "measured": ["Measured at an unlisted temperature: a = 6.995 Å, b = 7.328 Å and c = 10.118 Å (Journal of the Chemical Society A: Inorganic, Physical, Theoretical, page 2058, 1971; COD 1509468). The relaxed volume is 1.9% smaller. In the measured cell, the relaxed fractional coordinates put every atom within 0.23 Å of its measured place.", "The measured enthalpy of formation is −0.258 eV per atom, at 298 K, taken here to be of the form with space group Pbca (quoted by the CRC Handbook of Chemistry and Physics, 2000).", "The measured heat capacity is 18.62 J/(K·mol of atoms), at 298 K (quoted by the CRC Handbook of Chemistry and Physics, 2000).", "The measured standard entropy is 28.18 J/(K·mol of atoms), at 298 K (quoted by the CRC Handbook of Chemistry and Physics, 2000).", "A measured enthalpy of formation is usually for about 298 K, and from the elements in their standard states. It includes zero-point motion and the heat that the compound and its elements take up from 0 K, which a calculated formation energy leaves out.", "Measured: density 4.352 g/cm³ (292 K).", "Measured: density 4352 kg/m³ (orthorhombic, 293 K).", "Measured: density 4.35 g/cm³ (298 K).", "Measured: formation enthalpy -120 kJ/mol (298 K).", "Measured: formation enthalpy -123.1 kJ/mol (298 K).", "Measured: formation enthalpy -124.4 kJ/mol (298 K).", "Measured: volume 12.97 Å³/atom (diffraction)."], "notes_on_the_results": {"notes": ["DFT reaches this structure both by itself and after a learned potential has taken the relaxation's first steps. No distortion of lower symmetry was looked for, except any that an order of spins or orbitals brings, so the crystal may be unstable against one.", "Through its 7 O, Ag shares edges with 1 Ag and 2 N, and corners with 8 Ag and 3 N. Through its 3 O, N shares edges with 2 Ag, and corners with 3 Ag.", "Another structure of this formula, one from the Materials Project in space group R3c, lies 4 meV per atom above the crystal, which counts as a tie, and has nearly the same volume.", "The relaxed crystal is itself among the listed phases, one from the Materials Project, and the Materials Project or the COD lists a sample in its space group.", "No moments survive from a start with parallel spins.", "The band gap is direct, at Γ."]}, "run_times": {"relaxation_and_ground_state": ["The learned potential PET-MAD, first guess at the structure, which DFT may not use (40 atoms): 20 s on 4 vCPUs (AMD EPYC).", "r²SCAN single point, 3 runs (40 atoms): from 13 s (90 k-points) to 18 s (24 k-points, spin-polarised) on 16 vCPUs (AMD EPYC), summing to 45 s.", "r²SCAN relaxation, 2 runs (40 atoms, 6 steps): 15 s (18 k-points) and 43 s (24 k-points) on 16 vCPUs.", "r²SCAN single point with band energies (40 atoms, 24 k-points, bands at 42 k-points): 19 s on 16 vCPUs (AMD EPYC).", "r²SCAN single point with band energies (40 atoms, 24 k-points, bands at 4 k-points): 28 s on 4 vCPUs (AMD EPYC).", "Together these used 36 vCPU-minutes."]}}